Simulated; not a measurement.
{"formula": "Mn2IrS4", "space_group": "P4_122", "property": "magnetic ground state among collinear orders", "method": {"name": "r²SCAN", "program": "dft", "known_error": "On insulators without a U in our tests, it told rightly whether a magnet has a net moment or is an antiferromagnet in 124 of 135, missed measured ordered moments by 0.4 μB on average, and gave an order to 9 of 22 that really have none. Its competing phases and elements may have used any of our builds. Put on one zero, their energies agreed within 0.13 meV per atom in nine of ten, but about one magnetic run in fifty ended in another state."}, "notes": ["The moments are spins alone, and a site's is that within a sphere whose radius is about 0.4 of its atom's shortest bond.", "A label such as Mn1 counts that element's sites, in the structure's order.", "The values with spin–orbit coupling rest on a further run, with no atom moved and the spins started along c. All the others leave it out."], "caution": "Some of these results are doubtful; see the notes after them.", "values": {"magnetic_order": "antiferromagnetic", "kind_of_order_is_decided_in_this_method": false, "net_moment_μB_per_formula_unit": 0.0, "site_moments_μB": {"Mn1": [3.76, -3.76], "Mn2": [4.0, -4.0], "Ir": [0.03, -0.03], "S1": [0.08, -0.08, 0.02, -0.02], "S2": [0.05, -0.05, 0.02, -0.02]}, "with_spin_orbit": {"sizes_of_spin_moments_μB": {"Mn": {"from": 3.76, "to": 4.0}}}, "without_it_on_the_same_k_points": {"sizes_of_spin_moments_μB": {"Mn": {"from": 3.75, "to": 4.0}}}, "list_of_orders": [{"order": "spins opposed in none of the Mn1–Mn1 pairs at 3.60 Å, half of the Mn1–Mn2 pairs at 4.18 Å, all of the Mn2–Mn2 pairs at 4.34 Å, none of the Mn1–Mn1 pairs at 6.21 Å and none at 6.23 Å", "energy_meV_per_magnetic_atom": -25}, {"order": "spins opposed in half of the Mn1–Mn1 pairs at 3.60 Å, half of the Mn1–Mn2 pairs at 4.18 Å, all of the Mn2–Mn2 pairs at 4.34 Å, 2/3 of the Mn1–Mn1 pairs at 6.21 Å and all at 6.23 Å", "energy_meV_per_magnetic_atom": -19.5}, {"order": "spins opposed in half of the Mn1–Mn1 pairs at 3.60 Å, half of the Mn1–Mn2 pairs at 4.18 Å, all of the Mn2–Mn2 pairs at 4.34 Å, half of the Mn1–Mn1 pairs at 6.21 Å and half at 6.23 Å", "energy_meV_per_magnetic_atom": -18.7}, {"order": "spins opposed in all of the Mn1–Mn1 pairs at 3.60 Å, half of the Mn1–Mn2 pairs at 4.18 Å, all of the Mn2–Mn2 pairs at 4.34 Å, 2/3 of the Mn1–Mn1 pairs at 6.21 Å and none at 6.23 Å", "energy_meV_per_magnetic_atom": -12.0}, {"order": "the ground state's order (spins opposed in all of the Mn1–Mn1 pairs at 3.60 Å, half of the Mn1–Mn2 pairs at 4.18 Å, none of the Mn2–Mn2 pairs at 4.34 Å, 1/3 of the Mn1–Mn1 pairs at 6.21 Å and none at 6.23 Å)", "energy_meV_per_magnetic_atom": -8.1}, {"order": "parallel spins", "energy_meV_per_magnetic_atom": 0}]}, "structure": {"cell": {"a": 7.18, "c": 9.991}, "sites": [["Mn", "4a", 0, 0.2452, 0], ["Mn", "4c", 0.2583, 0.2583, 0.375], ["Ir", "4b", 0.5, 0.2465, 0], ["S", "8d", 0.0168, 0.2587, 0.7582], ["S", "8d", 0.2589, 0.4725, 0.9867]], "relaxed_in": "r²SCAN", "starting_structure": "a calculated one from the Alexandria database"}, "ground_state": {"method": "r²SCAN", "program": "dft", "energy_above_hull_meV_per_atom": 55}, "notes_on_the_results": {"notes": ["By their coarse meshes of k-points, the list's energies can be several meV off.", "The magnetic order is undecided, since the lowest states are too close to rank with confidence. One of them has a net moment of 2.0 μB per formula unit, and the values are for another. Spins are opposed in all of the Mn1–Mn1 pairs at 3.53 Å and in half of the Mn1–Mn2 pairs at 4.18 Å.", "This is the lowest state found from 31 collinear starts. The list's distances and energies, per Mn, are from rougher runs with fewer k-points, on the structure relaxed from parallel spins. With the two compared states relaxed and with the full k-points, this state lies 46 meV per Mn below parallel spins. The order that is lowest in the list ends 15.2 meV per Mn above this one. The list leaves out further states, from −18.3 up.", "In its magnetic order, a distortion shifts atoms by up to 0.09 Å, which is averaged out in the structure that is given. Before that averaging, Mn1 has 6 S at 2.40 to 2.56 Å; Mn2 has 4 S (2 at 2.36, 1 at 2.39 and 1 at 2.40 Å).", "The ground state's band edges weren't searched for again with spin–orbit coupling, so its gap with that may be too wide.", "Calculated moments can open a gap as narrow as this crystal's in one that is really a metal, as r²SCAN's do in TaSe₂, though a real gap may also be wider."]}}